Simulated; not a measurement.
{"formula": "Pd2ZrSn", "space_group": "Fm-3m", "property": "orbital make-up of the electronic states", "method": {"name": "r²SCAN, with Löwdin's projections of the states", "program": "our DFT code", "known_error": "In our tests on 61 crystals, our DFT code and VASP agreed within 0.05 eV on a centre and 1 point on a share nine times in ten, but another choice of orbitals often changes a share by 10 to 60% of itself, and typically moves a centre by 0.1 eV, or by 0.3 for an early metal's d and 0.7 for a metal's p."}, "notes": ["Our DFT code projects the states on free atoms' orbitals, made orthogonal by Löwdin's method, and our own script averages over energy, so counts and shares are approximate.", "A shell's centre is the mean energy of the middle 80% of its filled states, over all its element's atoms, and its marks are the means around their 10% and 90% points. Its count includes its share of the bonds, so a formally empty shell has one too.", "Energies are from the Fermi level, and states are counted down to −12 eV, or −17 for Zr 4d, Sn 5s and Sn 5p. A shell may have gaps between its marks, so its centre is a mean and needn't be a level. Weight in a distant band can pull a mark far out, and the centre too.", "Densities of states are of both spins, and are converged to about 5%, except beside narrow peaks and in dips. Those at the Fermi level are averaged over about 0.1 eV, so beside a steep edge they take in its tail.", "The rest of the states lies in shells that aren't named, such as most elements' outer s, or in no orbital, as between the atoms. Most metals' empty p shells aren't projected on, so their neighbours' counts and shares take in part of that weight.", "These states are calculated without spin–orbit coupling, which would split Sn 5p."], "structure": {"cell": {"a": 6.593}, "sites": [["Pd", "8c", 0.25, 0.25, 0.25], ["Zr", "4a", 0, 0, 0], ["Sn", "4b", 0.5, 0.5, 0.5]], "relaxed_in": "r²SCAN", "starting_structure": "a calculated one from the Materials Cloud three-dimensional crystals database, as copied in the data set Massive Atomic Diversity"}, "values": {"filled_shells": {"Pd 4d": {"electrons_per_atom": 9.3, "centre_eV": -3.6, "lower_mark_eV": -5.0, "upper_mark_eV": -1.9}, "Zr 4d": {"electrons_per_atom": 2.9, "centre_eV": -2.82, "lower_mark_eV": -5.8, "upper_mark_eV": -0.3}, "Sn 5s": {"electrons_per_atom": 1.3, "centre_eV": -8.36, "lower_mark_eV": -9.5, "upper_mark_eV": -2.9}, "Sn 5p": {"electrons_per_atom": 3.0, "centre_eV": -3.55, "lower_mark_eV": -5.8, "upper_mark_eV": -0.7}}, "states_at_the_fermi_level_per_eV_per_atom": 0.41, "mean_states_per_eV_per_atom_in_ranges_from_the_fermi_level": {"−1.5 to 0 eV": 0.66, "−0.3 to 0 eV": 0.53, "0 to 0.3 eV": 0.32, "0 to 1.5 eV": 0.46}, "shares_at_the_fermi_level_percent": {"Zr 4d": 47, "Pd 4d": 28, "Sn 5p": 15, "Sn 5s": 1, "the rest": 9}, "states_at_the_fermi_level_per_eV_per_atom_of_its_element": {"Pd 4d": 0.23, "Zr 4d": 0.77, "Sn 5s": 0.021, "Sn 5p": 0.25}}, "ground_state": {"method": "r²SCAN", "program": "our DFT code", "energy_above_hull_meV_per_atom": 47, "magnetic_order": "none"}, "notes_on_the_results": {"notes": ["Within 1.5 eV of the Fermi level the density of states, per eV and atom and averaged over about 0.1 eV, is highest (1.19) at the upper end of that range. Within 1.5 eV of the Fermi level it is lowest (0.26) at +0.45 eV."]}, "run_times": {"this_property": ["Our DFT code, r²SCAN single point with density of states (4 atoms, 9×9×9 k-mesh, 17×17×17 k-mesh for the density of states): 13 s on 4 vCPUs (AMD EPYC)."]}}